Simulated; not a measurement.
{"series": "Loss of OtBu from Ti(OtBu)ₙCp₄₋ₙ as a radical, in the gas", "what_changes": "the number of OtBu ligands, n", "about": "These values are gathered from the members' own records, and the series may have further members that aren't given here. A pair of members is compared in the methods that have both. The methods disagree on it if two put it in opposite orders, each by more than any stated margin, and it's otherwise too close to tell if one is within that margin. Signs are counted likewise. A percentage is null where the mean size is within the margin. Agreement between methods doesn't show that they're right.", "quantities": [{"quantity": "the reaction's enthalpy at 298 K, in kJ/mol", "methods_and_checks": ["Single points, in Gaussian bases, on PBE0-D3(BJ) structures, with shared vibrational and spin–orbit terms. CCSD(T) is in a triple-zeta basis, with MP2's correction to quadruple zeta. A member may never have been made. The check that follows covers only the members that are marked as within it. On 30 measured transition metals' bond enthalpies (nearly all to F, Cl or methyl, and none of them to Zr or Hf), ωB97M-V is off by a mean of 18 kJ/mol (4.8%), and passes the marks that were set beforehand."], "members": [{"member": "TiCp2(OtBu)2", "ωB97M-V": 250.2, "PBE0-D3(BJ)": 249.5, "r²SCAN-D4": 273.8, "ωB97M(2)": 283.4}, {"member": "TiCp(OtBu)3", "ωB97M-V": 339.2, "PBE0-D3(BJ)": 336.7, "r²SCAN-D4": 358.2, "ωB97M(2)": 365.2}, {"member": "Ti(OtBu)4", "ωB97M-V": 399.0, "PBE0-D3(BJ)": 396.1, "r²SCAN-D4": 414.1, "ωB97M(2)": 417.2}], "agreement": {"margin": 4.0, "all methods": {"on_each_member's_sign": {"agree": 3, "disagree": 0}, "on_each_pair's_order": {"agree": 3, "disagree": 0}}, "PBE0-D3(BJ) against ωB97M-V": {"on_each_member's_sign": {"agree": 3, "disagree": 0}, "on_each_pair's_order": {"agree": 3, "disagree": 0}, "mean_difference": -2.03, "mean_absolute_difference_as_percent_of_the_mean_size": 0.6, "mean_absolute_difference_in_changes_between_members_as_percent_of_their_mean_size": 1.5}, "r²SCAN-D4 against ωB97M-V": {"on_each_member's_sign": {"agree": 3, "disagree": 0}, "on_each_pair's_order": {"agree": 3, "disagree": 0}, "mean_difference": 19.2, "mean_absolute_difference_as_percent_of_the_mean_size": 5.8, "mean_absolute_difference_in_changes_between_members_as_percent_of_their_mean_size": 5.7}, "ωB97M(2) against ωB97M-V": {"on_each_member's_sign": {"agree": 3, "disagree": 0}, "on_each_pair's_order": {"agree": 3, "disagree": 0}, "mean_difference": 25.8, "mean_absolute_difference_as_percent_of_the_mean_size": 7.8, "mean_absolute_difference_in_changes_between_members_as_percent_of_their_mean_size": 10.1}}}, {"quantity": "the length of the bond that breaks, in Å", "methods_and_checks": ["Relaxed in PBE0-D3(BJ), in the DFT code. On 33 measured gas-phase bond lengths, PBE0-D3(BJ) is off by a mean of 0.009 Å (0.5%), and passes the marks that were set beforehand."], "members": [{"member": "TiCp2(OtBu)2", "PBE0-D3(BJ)": 1.829}, {"member": "TiCp(OtBu)3", "PBE0-D3(BJ)": 1.813}, {"member": "Ti(OtBu)4", "PBE0-D3(BJ)": 1.801}]}]}